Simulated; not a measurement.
{"formula": "CsTlCuCl4", "space_group": "P2_1/m", "property": "Bader charges", "method": {"name": "r²SCAN+U+rVV10 (U = 3 eV on Cu), with Bader's analysis of the density", "program": "our DFT code", "known_error": "In our tests on over 100 crystals, our DFT code's and VASP's mean charges of an element differed by 0.01 e in the median, and by about 0.3 e at most, in perchlorates, where our DFT code's match a calculation with all the electrons."}, "notes": ["A Bader charge is not an oxidation state: in a salt it's usually smaller, and in an alloy it also counts how the atoms share the space.", "Our own script averages the atoms' charges, and gives any maximum of the density on a bond between two like atoms of a non-metal or metalloid to those atoms.", "The values leave out spin–orbit coupling.", "The remaining notes are on the crystal's structure and ground state.", "In our tests on five chlorides and bromides, the gap in r²SCAN with a U was up to 1.5 eV too narrow.", "r²SCAN+U+rVV10 can choose the wrong magnetic order, or give one to a crystal that really has none.", "Where Cu is beyond divalent, the gap and the moments can be false: r²SCAN with a U gave both to LaCuO₃, whose films are paramagnetic metals (Wang et al., arXiv:2504.07369, 2025)."], "structure": {"cell": {"a": 6.093, "b": 7.271, "c": 9.347, "beta": 100.46}, "sites": [["Cs", "2e", 0.248, 0.25, 0.4111], ["Tl", "2e", 0.6723, 0.25, 0.9671], ["Cu", "2e", 0.1129, 0.25, 0.7949], ["Cl", "2e", 0.1996, 0.25, 0.0397], ["Cl", "2e", 0.8063, 0.25, 0.625], ["Cl", "4f", 0.2682, 0.5182, 0.7473]], "relaxed_in": "r²SCAN+U+rVV10 (U = 3 eV on Cu)", "starting_structure": "a calculated one from the Alexandria database"}, "values": {"mean_charges_e": {"Cs": 0.88, "Tl": 0.75, "Cu": 0.96, "Cl": -0.65}, "mean_basin_volumes_Å3": {"Cs": 37.7, "Tl": 29.8, "Cu": 12.2, "Cl": 31.0}}, "ground_state": {"method": "r²SCAN+U+rVV10", "program": "our DFT code", "energy_above_hull_meV_per_atom": 37, "magnetic_order": "antiferromagnetic"}, "run_times": {"this_property": ["Our DFT code, r²SCAN+U+rVV10 single point with Bader charges (28 atoms, 48 k-points, spin-polarised): 97 s on 16 vCPUs (Intel Xeon)."]}}